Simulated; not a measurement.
{"formula": "CeVO4", "space_group": "I4_1/amd", "property": "the elastic constants, and the bulk, shear and Young's moduli", "method": {"name": "small strains, starting from the crystal as relaxed in optB88-vdW", "program": "VASP 6.6.1", "run_in": "optB88-vdW", "as_run": ["VASP strained the relaxed crystal, in optB88-vdW."], "in_general": "The cell is strained slightly along each independent direction, its atoms are relaxed, and the elastic constants are read from the stresses, in the ground state's own method and magnetic order. The moduli are Hill's means for a dense polycrystal at 0 K. They say how a perfect crystal gives at first, and nothing of when it yields or breaks. Our DFT code, VASP or ABINIT gives the forces and stresses, and our own scripts fit the constants to them. Outside our DFT code they also relax the atoms, and they correct VASP's stress for its cutoff.", "caveats": ["The ground state's runs didn't search the filling of the open d or f shell, so a state of lower energy, perhaps with a gap, may have been missed."]}, "notes": ["VASP strained the relaxed crystal, in optB88-vdW."], "caution": "Some of these results are doubtful; see the notes after them.", "values": {"bulk_modulus_in_GPa": 107, "shear_modulus_in_GPa": 40, "Young's_modulus_in_GPa": 107}, "structure": {"origin_choice": 2, "cell": {"a": 7.341, "c": 6.481}, "sites": [["Ce", "4a", 0, 0.75, 0.125], ["V", "4b", 0, 0.25, 0.375], ["O", "16h", 0, 0.0682, 0.2044]], "relaxed_in": "optB88-vdW", "starting_structure": "a measured one from the Crystallography Open Database"}, "notes_on_the_results": {"notes": ["Elastic constants in GPa (atoms relaxed under strains of about 2%, x along a and y in the plane of a and b): C₁₁ = 198, C₁₂ = 25.4, C₁₃ = 67.4, C₃₃ = 276, C₄₄ = 38.9, C₆₆ = 10.0.", "A polycrystal, by Hill's mean: bulk modulus 107 GPa, shear modulus 40.1 GPa, Young's modulus 107 GPa, Poisson's ratio 0.33. The crystal is so anisotropic that the mean is only a rough guide, since Reuss's and Voigt's bounds put the shear modulus between 28.6 and 51.7 GPa."]}, "run_times": {"this_calculation": ["The learned potential PET-OMat, finite-difference Hessian to precondition DFT's relaxation, 5 runs (12 atoms): 8 to 12 s each on 4 vCPUs (Intel Xeon), summing to 52 s.", "VASP, optB88-vdW relaxation in a fixed cell for the elastic constants, 5 runs (12 atoms, 10×10×10 k-mesh, spin-polarised): from 18 min (2 steps) to 2.1 h (4 steps) on 16 vCPUs, summing to 5.9 h.", "Together these used 95 vCPU-hours."]}}